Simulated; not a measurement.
{"formula": "Fe5Co2Ni3", "space_group": "C2/m", "property": "plasma frequency and Fermi velocity", "method": {"name": "r²SCAN", "program": "The DFT code and BoltzTraP2 26.3.1", "known_error": "In our tests on 28 metals, its plasma frequencies missed the measured ones by 13% in the median and were mostly too high, most of all in the magnets Fe and FeSn, at 1.7 and 2.6 times the measured."}, "notes": ["The sums over the Fermi surface are at 300 K, without spin–orbit coupling. The plasma frequency is Drude's, unscreened. All electrons are taken to have one mean free path λ, which isn't calculated. Correlations that make electrons heavier are left out.", "These are the figures of the magnetic order that is given, and can change much with that order.", "The remaining notes are on the crystal's structure and ground state.", "r²SCAN puts the magnetic metals Cr, Fe and Co too low in energy beside many of their compounds, so one that has been made can seem unstable, most of all where that element is among its competing phases.", "r²SCAN can give a metal moments that are too large, or that the real one lacks, and can choose the wrong order."], "caution": "Some of these results are doubtful; see the notes after them.", "values": {"plasma_frequency_eV": 6.15, "rms_fermi_velocity_1e5_m_per_s": 5.4, "resistivity_times_mean_free_path_1e-16_ohm_m2": 10.8, "lowest_plasma_frequency_eV": 5.98, "highest_plasma_frequency_eV": 6.29, "resistivity_times_mean_free_path_along_best_axis_1e-16_ohm_m2": 9.42, "resistivity_times_mean_free_path_along_worst_axis_1e-16_ohm_m2": 12.3, "spin_polarisation_of_current_percent": 86}, "structure": {"cell": {"a": 7.426, "b": 3.798, "c": 8.165, "beta": 98.16}, "sites": [["Fe", "2a", 0, 0, 0], ["Fe", "4i", 0.2113, 0, 0.5934], ["Fe", "4i", 0.3795, 0, 0.2032], ["Co", "4i", 0.3124, 0, 0.8991], ["Ni", "2d", 0, 0.5, 0.5], ["Ni", "4i", 0.075, 0, 0.2986]], "relaxed_in": "r²SCAN", "starting_structure": "a calculated one from the Alexandria database"}, "ground_state": {"method": "r²SCAN", "program": "dft", "energy_above_hull_meV_per_atom": 67, "magnetic_order": "ferromagnetic"}, "notes_on_the_results": {"notes": ["The plasma frequency is 6.29 eV along b, 6.19 at 18° from [101] and 5.98 at 13° from [10−1], with a root mean square of 6.15.", "The resistivity times λ is 9.42 × 10⁻¹⁶ Ω m² along b, 11.1 at 14° from c and 12.3 at 14° from the normal to the bc plane, with a harmonic mean of 10.8.", "The mean plasma frequency is 5.93 eV for the majority spin and 1.65 eV for the minority spin, which add in squares. In these sums the two spins have 0.13 and 0.44 states per eV and atom, with root-mean-square velocities of 10.9 and 1.64 × 10⁵ m/s. With one relaxation time, the current's spin polarisation is 86%, in favour of the majority spin.", "A check of the slopes at some points suggests that the interpolation makes the plasma frequency about 4% too low."]}, "run_times": {"this_property": ["r²SCAN single point with band energies, 52 runs (10 atoms, 784 k-points, spin-polarised): from 22 s (bands at 259 k-points) to 80 s (bands at 199 k-points) on 16 vCPUs, summing to 49 min.", "BoltzTraP2, band interpolation and Boltzmann transport, 3 runs (10 atoms): from 26 s (14 bands, 199 irreducible k-points) to 34 s (15 bands, 1,403 irreducible k-points) on 4 vCPUs (AMD EPYC), summing to 90 s.", "BoltzTraP2, band interpolation and Boltzmann transport, 2 runs (10 atoms, 15 bands): 57 s (3,924 irreducible k-points) and 7.0 min (11,012 irreducible k-points) on 32 vCPUs (AMD EPYC).", "Together these used 18 vCPU-hours."]}}